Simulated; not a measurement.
{"formula": "CdSnP2", "space_group": "I-42d", "property": "the electronic and static permittivities, Born charges and optical vibrations at Γ", "method": {"name": "the dielectric response, starting from the crystal as relaxed in HSE06", "program": "our DFT code", "run_in": "HSE06", "by_quantity": ["birefringence: HSE06, of the electrons alone, at long wavelengths; in size", "refractive index: HSE06, of the electrons alone, at long wavelengths"], "in_general": "Perturbation theory gives the electronic permittivity and, except in most magnets, the Born charges. Where it can't take the ground state's functional, another stands in. Harmonic vibrations give the ions' part. Against measurements, r²SCAN's electronic permittivity was typically 5% off (HSE06's 2%), at worst 31% high or 66% low, and the top frequency 3%. Across 120 crystals, r²SCAN's static permittivity was typically 4% off below 20, and 21% above. Our DFT code gives the electrons' response and force constants. A repeat uses VASP. Our own scripts take slopes where runs give only forces or Berry phases, impose symmetry and sum rules, find the modes, and apply Gonze and Lee's formulas.", "caveats": ["Our DFT code calculated the response to a field and the vibrations at Γ by perturbation theory in HSE06, for the relaxed crystal. The force constants come from a coarser k-mesh than usual, and are corrected by the change that r²SCAN shows between the two. The field's k-mesh was a little too coarse. So the response is corrected by two thirds of the change that r²SCAN shows from that mesh to a converged one, since HSE06's electronic permittivity changed by about that share in our tests."]}, "values": {"electronic_permittivity": 9.76, "static_permittivity": 12.4, "refractive_index": 3.124, "birefringence": 0.039, "lowest_optical_vibration_at_Γ_in_cm⁻¹": 63, "highest_vibration_at_Γ_without_the_longitudinal_shift_in_cm⁻¹": 354, "highest_vibration_at_Γ_with_the_longitudinal_shift_in_cm⁻¹": 364}, "structure": {"cell": {"a": 5.933, "c": 11.585}, "sites": [["Cd", "4a", 0, 0, 0], ["Sn", "4b", 0, 0, 0.5], ["P", "8d", 0.2591, 0.25, 0.125]], "relaxed_in": "HSE06", "starting_structure": "a calculated one from the Materials Project"}, "notes_on_the_results": {"notes": ["Our DFT code calculated the response to a field and the vibrations at Γ by perturbation theory in HSE06, for the relaxed crystal. The force constants come from a coarser k-mesh than usual, and are corrected by the change that r²SCAN shows between the two. The field's k-mesh was a little too coarse. So the response is corrected by two thirds of the change that r²SCAN shows from that mesh to a converged one, since HSE06's electronic permittivity changed by about that share in our tests. Uncorrected, its mean is 9.48.", "Electronic permittivity ε∞, with the ions held: 9.68 in the plane of a and b and 9.92 along c, with a mean of 9.76. Well below the gap and above the vibrations, the mean gives a refractive index of 3.124, and the birefringence is 0.039, with the higher index for a field along c.", "Born charges in e, as means over directions: Cd +2.08, Sn +2.65, P −2.36.", "Static permittivity, with the ions free and the cell held: 12.4 in the plane of a and b and 12.5 along c, with a mean of 12.4. Of the 2.66 that the ions add to the mean, 0.81 comes from the vibration at 312 cm⁻¹ (kinetic energy 79% P and 18% Sn), 0.72 from that at 276 cm⁻¹ (83% P and 11% Cd) and 0.60 from that at 277 cm⁻¹ (86% P and 12% Cd). The lowest vibration that adds 0.1 or more is at 147 cm⁻¹ (51% Sn and 45% Cd), and adds 0.16. The polar vibrations' mean frequency, weighted by what each adds and taken over inverse squares, is 271 cm⁻¹. That leaves out those under 147 cm⁻¹, which together add only 0.04.", "Optical vibrations at Γ, without the longitudinal shift, in cm⁻¹: 63* (×2), 77*, 79, 98* (×2), 147* (×2), 176, 276*, 277* (×2), 285, 300, 312* (×2), 333, 340, 342* (×2), 354*. Those marked * are infrared-active. The lowest one's kinetic energy is 73% Cd, 15% Sn and 12% P, and the highest one's 88% P and 12% Sn. With the field that a long polar wave brings, the highest frequency in any direction is 364 cm⁻¹."]}, "run_times": {"this_calculation": ["Our DFT code, HSE06 DFPT Γ-point phonons with their ground state (8 atoms, 32 k-points): 6.9 min on 16 vCPUs (AMD EPYC).", "Our DFT code, r²SCAN DFPT Γ-point phonons with their ground state (8 atoms, 32 k-points): 1.7 min on 4 vCPUs (AMD EPYC).", "Our DFT code, r²SCAN DFPT Γ-point phonons with their ground state (8 atoms, 147 k-points): 83 s on 16 vCPUs (AMD EPYC).", "Our DFT code, HSE06 single point (8 atoms, 36 k-points): 35 s on 16 vCPUs (AMD EPYC).", "Our DFT code, HSE06 DFPT permittivity and Born charges with their ground state (8 atoms, 36 k-points): 6.5 min on 16 vCPUs (AMD EPYC).", "Our DFT code, HSE06 DFPT permittivity and Born charges with their ground state (8 atoms, 147 k-points): 19 min on 32 vCPUs (Intel Xeon).", "Our DFT code, r²SCAN DFPT permittivity and Born charges with their ground state (8 atoms, 36 k-points): 72 s on 4 vCPUs (AMD EPYC).", "Our DFT code, r²SCAN DFPT permittivity and Born charges with their ground state, 3 runs (8 atoms): from 93 s (147 k-points) to 18 min (432 k-points, 1,680-point non-uniform k-mesh for the field's response in a reduced basis) on 16 vCPUs, summing to 22 min.", "Together these used 21 vCPU-hours."]}}